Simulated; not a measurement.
{"material": "C2/m Ni₃Sn₄(20-1) on I4/mmm WSi₂(101)", "family": "joints between two conductors", "design": {"substrate": "WSi2", "film": "Ni3Sn4", "fit": 1}, "method": "One abrupt interface between two stoichiometric slabs in vacuum, at 0 K, with the film strained to the substrate. Indices are on the axes of each space group's standard setting. Each crystal was relaxed beforehand in r²SCAN+rVV10 in VASP. The learned potential PET-MAD ranked its faces and endings, and with D3 chose the arrangement, and but for magnetic metals and some other magnets set the film's thinning and inner displacements and each slab's far face, which DFT holds as they are. r²SCAN+rVV10 in our DFT code (PAW, 480 eV, dipole correction) relaxed up to 6 Å on each side of the interface, and the same atoms of each slab alone, for up to three pairs of endings. The values are those of the pair with the highest work of separation less the cost of its two cuts, which is the potential's less what the bare slabs gain in DFT.", "check_against_measurements": {"summary": "The works were compared with published values for 30 pairs. The 6 pairs of solid elements, whose values rest on estimated surface energies, were 0.27 J/m² off (root mean square), but the 24 of a metal on a carbide, nitride or boride, mostly measured as liquid drops and then raised by 28% (the median by which the solid metals' calculated surface energies exceed their liquids' measured surface tensions), were 1.3 J/m² too high on average, and their differences hardly beat predicting none (1.15 against 1.26 J/m²). The work functions of 41 faces, nearly all of elements, were 0.31 eV off, and 0.11 eV too low on average. Works between other compounds, and the distance, are unchecked. About a fifth of the library was added after this comparison: most of its magnets, ordered alloys and semimetals, every crystal of over 24 atoms, and those with Pr, Nd or a noble gas.", "properties": {"work of separation": {"bar": "missed, with an error in a change of 1.18 J/m², against a bar of 0.45 and 1.44 for predicting no change", "least_change_taken_as_resolved": "1.45 J/m²"}, "contact potential": {"bar": "missed, with an error in a change of 0.41 eV, against a bar of 0.30 and 0.82 for predicting no change", "least_change_taken_as_resolved": "0.45 eV"}}}, "warnings": ["Nothing tests whether the two crystals would react, or whether this interface could be grown. Other faces, endings or oxygen contents can give very different values."], "substrate": {"formula": "WSi2", "space_group": "I4/mmm", "lattice_lengths_A": [3.204, 3.204, 7.795], "face": "(101)", "cells_in_the_ending": 1, "outer_planes_before_relaxing": "Si, W at 1.0 Å, Si at 2.0 Å, Si at 3.0 Å", "bare_work_function_eV": 5.17}, "film": {"formula": "Ni3Sn4", "space_group": "C2/m", "lattice_lengths_A": [12.135, 4.041, 5.201], "face": "(20-1)", "cells_in_the_ending": 1, "outer_planes_before_relaxing": "Sn, Ni at 0.3 Å, Ni at 0.7 Å, Ni at 1.2 Å", "note": "The lattice lengths are the unstrained crystal's, and the bare levels the strained film's.", "bare_work_function_eV": 4.43}, "fit": "3 cells of Ni₃Sn₄(20-1) on 6 of WSi₂(101), with [1-32] along [11-1], in 81.0 Å² and 135 atoms; the film is strained by −1.1% and −1.8% in the plane and +1.2% along its normal", "values": {"work_of_separation_J_per_m2": 2.34, "shortest_distance_across_A": 2.24, "contact_potential_eV": -0.74}, "standard_errors": {}, "definitions": {"work_of_separation_J_per_m2": "The energy to part the interface into two relaxed slabs, with the film still strained.", "shortest_distance_across_A": "The shortest distance between an atom of the substrate and one of the film.", "contact_potential_eV": "The film's work function less the substrate's, on the bare faces that join."}, "search": ["the learned potential PET-MAD, with D3's dispersion, relaxed 48 placings of 3 pairs of endings, and has a work of separation of 2.73 J/m² for this one", "WSi₂ ends, before relaxing and in one cell of its face, in Si, W at 1.0 Å, Si at 2.0 Å, Si at 3.0 Å", "Ni₃Sn₄ ends, before relaxing and in one cell of its face, in Sn, Ni at 0.3 Å, Ni at 0.7 Å, Ni at 1.2 Å"], "other_endings": ["in the same DFT with Ni₃Sn₄ ending in Sn, Sn at 1.3 Å, Ni at 1.7 Å, Ni at 2.1 Å, which ranks 0.68 J/m² behind: contact potential −0.79 eV and work of separation 1.67 J/m² (its joined cell's furthest atom, of Sn, moved 2.51 Å; less sure, for a rearranged joined cell)", "in the same DFT with Ni₃Sn₄ ending in Sn₂, Sn at 1.6 Å, Ni at 1.9 Å, Ni at 2.4 Å, which ranks 0.77 J/m² behind: contact potential −0.48 eV and work of separation 1.57 J/m² (its joined cell's furthest atom, of Sn, moved 1.20 Å)"], "bonding": "shortest distance across 2.24 Å (Ni–Si, the film's atom first); contacts within 1.17 times their covalent radii and 0.7 Å of both atoms' shortest: Ni–Si 9.9 per nm² at 2.24–2.52 Å, Sn–Si 6.2 per nm² at 2.52–2.91 Å, Sn–W 4.9 per nm² at 2.79–3.16 Å, Ni–W 3.7 per nm² at 2.92–3.03 Å", "structure": {"cell_A": [[-3.204, 8.428, 0.0], [-8.009, -4.214, 0.0], [0.0, 0.0, 38.4]], "symbols": "Si W Si Si W Si Si W Si Si W Si Si W Si Si W Si Si W Si Si W Si Si W Si Si W Si Si W Si Si W Si Si W Si Si W Si Si W Si Si W Si Si W Si Si W Si Si W Si Si W Si Si W Si Si W Si Si W Si Si W Si Sn Sn Sn Ni Ni Ni Sn Sn Sn Sn Ni Ni Ni Sn Sn Sn Sn Ni Ni Ni Sn Sn Sn Sn Ni Ni Ni Sn Sn Sn Sn Ni Ni Ni Sn Sn Sn Sn Ni Ni Ni Sn Sn Sn Sn Ni Ni Ni Sn Sn Sn Sn Ni Ni Ni Sn Sn Sn Sn Ni Ni Ni Sn", "substrate_atoms": 72, "positions_from_the_learned_potential_A": [[-3.2, -1.16, 7.1], [-6.4, 4.83, 8.04], [-4.8, 6.61, 8.94], [-3.2, -0.0, 9.93], [-6.41, 6.01, 10.96], [-1.6, -0.62, 11.92], [-4.81, 5.41, 12.91], [-3.21, -1.22, 13.88], [-6.42, 4.81, 14.88], [-4.79, 6.59, 15.88], [-8.07, 4.21, 16.8], [-6.3, 5.94, 17.77], [-4.8, 3.05, 7.1], [-4.8, 0.61, 8.04], [-3.2, 2.4, 8.94], [-4.8, 4.21, 9.93], [-4.81, 1.79, 10.96], [-3.2, 3.59, 11.92], [-3.21, 1.19, 12.9], [-4.81, 2.99, 13.86], [-4.83, 0.57, 14.9], [-3.22, 2.41, 15.81], [-6.41, -0.0, 16.85], [-4.79, 1.77, 17.65], [-3.2, 7.27, 7.1], [-3.2, 4.83, 8.04], [-9.61, 2.4, 8.94], [-11.21, 4.21, 9.93], [-3.2, 6.01, 10.96], [-9.61, 3.59, 11.92], [-9.6, 1.19, 12.91], [-3.19, 7.21, 13.89], [-3.17, 4.8, 14.88], [-9.58, 2.38, 15.92], [-4.8, 4.19, 16.7], [-3.17, 5.89, 17.77], [-1.6, 3.05, 7.1], [-1.6, 0.61, 8.04], [-8.01, -1.81, 8.94], [-9.61, -0.0, 9.93], [-1.6, 1.79, 10.96], [-8.01, -0.62, 11.92], [-8.0, -3.02, 12.9], [-1.59, 2.99, 13.88], [-1.6, 0.56, 14.87], [-7.98, -1.8, 15.82], [-3.21, -0.05, 16.77], [-1.64, 1.66, 17.46], [-8.01, 3.05, 7.1], [-8.01, 0.61, 8.04], [-6.4, 2.4, 8.94], [-8.01, 4.21, 9.93], [-8.01, 1.79, 10.96], [-6.41, 3.59, 11.92], [-6.41, 1.19, 12.91], [-8.01, 2.99, 13.89], [-8.0, 0.59, 14.93], [-6.45, 2.43, 15.88], [-9.59, -0.05, 16.82], [-7.77, 1.8, 17.93], [-6.4, -1.16, 7.1], [-9.61, 4.83, 8.04], [-4.8, -1.81, 8.94], [-6.41, -0.0, 9.93], [-6.41, -2.42, 10.96], [-4.8, -0.62, 11.92], [-8.01, 5.41, 12.91], [-6.41, -1.22, 13.89], [-9.61, 4.78, 14.9], [-4.82, -1.82, 15.93], [-3.19, 8.36, 16.83], [-6.59, -2.4, 17.73], [-8.76, 4.72, 31.3], [-3.46, 7.4, 31.08], [-2.32, 4.79, 29.74], [-9.4, 3.02, 29.32], [-8.43, 5.56, 28.92], [-3.76, 6.6, 28.43], [-7.62, -3.54, 28.28], [-9.72, 2.18, 26.83], [-4.93, -2.09, 26.56], [-7.56, -3.39, 25.25], [-2.34, 4.73, 24.91], [-9.4, 3.0, 24.48], [-8.46, 5.55, 24.04], [-3.76, 6.58, 23.7], [-6.85, -1.64, 22.28], [-9.14, 3.88, 22.2], [-3.69, 6.9, 20.56], [-7.54, -3.38, 20.47], [-6.07, 6.09, 20.07], [-9.53, 2.86, 18.87], [-8.29, 5.08, 19.55], [-1.28, 1.92, 31.3], [-3.99, 0.38, 31.08], [-6.06, 6.19, 29.74], [-1.92, 0.21, 29.32], [-8.97, -1.47, 28.92], [-4.3, -0.42, 28.43], [-3.35, 2.07, 28.28], [-2.24, -0.63, 26.83], [-8.67, -0.68, 26.56], [-3.29, 2.23, 25.25], [-6.08, 6.13, 24.91], [-1.93, 0.19, 24.48], [-8.96, -1.51, 23.96], [-4.3, -0.45, 23.75], [-2.71, 3.92, 22.32], [-1.65, 0.99, 22.09], [-4.14, -0.21, 19.67], [-3.29, 2.14, 20.52], [-6.49, -1.12, 19.67], [-1.74, 0.32, 19.26], [-8.98, -1.32, 19.54], [-5.02, 3.32, 31.3], [-7.73, 1.78, 31.08], [-6.59, -0.83, 29.74], [-5.66, 1.62, 29.32], [-4.7, 4.15, 28.92], [-8.04, 0.98, 28.43], [-7.09, 3.48, 28.28], [-5.98, 0.77, 26.83], [-4.4, 4.93, 26.56], [-7.02, 3.64, 25.25], [-6.61, -0.89, 24.91], [-5.66, 1.59, 24.48], [-4.71, 4.08, 24.02], [-8.05, 0.95, 23.76], [-6.36, 5.33, 22.45], [-5.24, 2.18, 22.14], [-8.17, 1.26, 20.79], [-6.97, 3.48, 20.83], [-2.46, 4.84, 19.81], [-5.99, 1.47, 19.55], [-4.85, 3.9, 19.44]], "relaxed_positions_A": [[-3.2, -1.16, 7.1], [-6.4, 4.83, 8.04], [-4.8, 6.61, 8.94], [-3.2, -0.0, 9.93], [-6.41, 6.01, 10.96], [-1.6, -0.62, 11.92], [-4.81, 5.41, 12.92], [-3.21, -1.21, 13.91], [-6.42, 4.81, 14.9], [-4.78, 6.58, 15.91], [-8.09, 4.19, 16.84], [-6.3, 5.9, 17.79], [-4.8, 3.05, 7.1], [-4.8, 0.61, 8.04], [-3.2, 2.4, 8.94], [-4.8, 4.21, 9.93], [-4.81, 1.79, 10.96], [-3.2, 3.59, 11.92], [-3.22, 1.19, 12.92], [-4.82, 3.0, 13.89], [-4.83, 0.58, 14.92], [-3.21, 2.39, 15.86], [-6.41, -0.01, 16.92], [-4.78, 1.76, 17.68], [-3.2, 7.27, 7.1], [-3.2, 4.83, 8.04], [-9.61, 2.4, 8.94], [-11.21, 4.21, 9.93], [-3.2, 6.01, 10.96], [-9.61, 3.59, 11.92], [-9.61, 1.19, 12.92], [-3.2, 7.21, 13.91], [-3.18, 4.8, 14.89], [-9.59, 2.37, 15.91], [-4.79, 4.17, 16.73], [-3.1, 5.89, 17.8], [-1.6, 3.05, 7.1], [-1.6, 0.61, 8.04], [-8.01, -1.81, 8.94], [-9.61, -0.0, 9.93], [-1.6, 1.79, 10.96], [-8.01, -0.62, 11.92], [-8.01, -3.02, 12.91], [-1.6, 3.0, 13.89], [-1.61, 0.56, 14.88], [-7.99, -1.81, 15.85], [-3.19, -0.07, 16.79], [-1.63, 1.64, 17.52], [-8.01, 3.05, 7.1], [-8.01, 0.61, 8.04], [-6.4, 2.4, 8.94], [-8.01, 4.21, 9.93], [-8.01, 1.79, 10.96], [-6.41, 3.59, 11.92], [-6.42, 1.19, 12.92], [-8.01, 3.0, 13.9], [-8.0, 0.59, 14.93], [-6.46, 2.42, 15.93], [-9.59, -0.08, 16.82], [-7.96, 1.76, 17.91], [-6.4, -1.16, 7.1], [-9.61, 4.83, 8.04], [-4.8, -1.81, 8.94], [-6.41, -0.0, 9.93], [-6.41, -2.42, 10.96], [-4.8, -0.62, 11.92], [-8.01, 5.41, 12.92], [-6.41, -1.21, 13.91], [-9.61, 4.8, 14.91], [-4.82, -1.82, 15.96], [-3.19, 8.34, 16.85], [-6.59, -2.41, 17.77], [-8.71, 4.74, 31.45], [-3.41, 7.42, 31.24], [-2.27, 4.8, 29.89], [-9.35, 3.04, 29.47], [-8.38, 5.58, 29.07], [-3.71, 6.62, 28.58], [-7.57, -3.53, 28.43], [-9.67, 2.2, 26.98], [-4.88, -2.07, 26.71], [-7.51, -3.37, 25.4], [-2.29, 4.75, 25.07], [-9.35, 3.02, 24.63], [-8.4, 5.57, 24.22], [-3.7, 6.6, 23.8], [-6.82, -1.61, 22.4], [-9.07, 3.91, 22.35], [-3.68, 6.87, 20.74], [-7.52, -3.38, 20.65], [-6.04, 6.14, 20.09], [-9.57, 2.92, 19.1], [-8.28, 5.09, 19.6], [-1.23, 1.93, 31.45], [-3.94, 0.4, 31.24], [-6.01, 6.21, 29.89], [-1.87, 0.23, 29.47], [-8.92, -1.45, 29.07], [-4.25, -0.4, 28.58], [-3.3, 2.09, 28.43], [-2.19, -0.61, 26.98], [-8.62, -0.66, 26.71], [-3.24, 2.25, 25.4], [-6.03, 6.15, 25.07], [-1.88, 0.21, 24.63], [-8.91, -1.49, 24.16], [-4.25, -0.43, 23.89], [-2.65, 3.92, 22.47], [-1.6, 1.01, 22.26], [-4.14, -0.15, 19.78], [-3.24, 2.16, 20.69], [-6.47, -1.14, 19.74], [-1.69, 0.25, 19.28], [-8.96, -1.38, 19.63], [-4.97, 3.34, 31.45], [-7.68, 1.8, 31.24], [-6.54, -0.81, 29.89], [-5.61, 1.64, 29.47], [-4.65, 4.17, 29.07], [-7.99, 1.0, 28.58], [-7.04, 3.5, 28.43], [-5.93, 0.79, 26.98], [-4.35, 4.95, 26.71], [-6.97, 3.66, 25.4], [-6.56, -0.87, 25.07], [-5.61, 1.61, 24.63], [-4.67, 4.12, 24.19], [-8.01, 0.97, 23.85], [-6.32, 5.38, 22.55], [-5.23, 2.26, 22.27], [-8.15, 1.28, 20.86], [-6.93, 3.53, 20.93], [-2.45, 4.82, 19.86], [-6.04, 1.48, 19.52], [-4.83, 3.88, 19.51]], "largest_force_eV_per_A": 0.054}, "run_times": ["structure search with the learned potential PET-MAD and D3 (135 atoms): 234 s on 16 vCPUs (Intel Xeon).", "r²SCAN+rVV10 relaxation of a slab in our DFT code, 7 runs (63 to 135 atoms): 67 to 505 s each on 16 vCPUs (AMD EPYC, Intel Xeon).", "r²SCAN+rVV10 single point of a slab in our DFT code, 7 runs (63 to 135 atoms): 50 to 652 s each on 16 vCPUs (AMD EPYC, Intel Xeon)."]}